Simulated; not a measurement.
{"formula": "KCe2S6", "space_group": "Immm", "property": "relaxed structure and formation energy", "method": {"name": "r²SCAN+rVV10", "program": "dft", "known_error": "On compounds with a large volume per atom in our tests, it missed measured formation enthalpies by 0.06 eV per atom and volumes by 1.7% on average. Its competing phases and elements may have used any of our builds. Put on one zero, their energies agreed within 0.13 meV per atom in nine of ten, but about one magnetic run in fifty ended in another state."}, "notes": ["A learned potential took the relaxation's first steps, and DFT finished it. No distortion of lower symmetry was looked for, except any that an order of spins or orbitals brings, so the crystal may be unstable against one.", "The hull is built from a list of measured and predicted phases of these elements, in the same method. Most of those were relaxed by a learned potential and then loosely by DFT, which in a few left the potential's cell as it was.", "The states at the Fermi level are averaged over about 0.1 eV.", "A label such as S1 counts that element's sites, in the structure's order.", "The formation energy is relative to bcc K, fcc Ce and orthorhombic S₈.", "Our list of phases has no other structure of this formula, so none was compared.", "r²SCAN leaves the 4f electron of trivalent Ce at the Fermi level, which can make an insulator a metal. A partly filled 4f shell has several states in r²SCAN, and a calculation can end in one that is up to 0.1 eV per atom above the lowest.", "r²SCAN+rVV10 can give a metal moments that are too large, or that the real one lacks, and can choose the wrong order.", "The moment on Ce is the spin alone, without the orbital moment, which opposes the spin and is usually larger."], "caution": "Some of these results are doubtful; see the notes after them.", "values": {"formation_energy_eV_per_atom": -1.72, "energy_above_hull_meV_per_atom": 0, "cohesive_energy_eV_per_atom": 4.84, "band_gap_eV": 0.0, "states_at_fermi_level_per_eV_per_atom": 0.52, "unenhanced_sommerfeld_coefficient_mJ_per_K2_per_mol_of_atoms": 1.22, "density_g_per_cm3": 3.77, "volume_Å3_per_atom": 25.04, "magnetic_order": "ferromagnetic", "kind_of_order_is_decided_in_this_method": false, "net_moment_μB_per_formula_unit": 1.0, "dimensions_of_bonding": 3, "is_polar": false, "nearest_neighbours_Å": {"S–S": 2.08, "Ce–S": 2.8, "K–S": 3.3}, "neighbours": {"K": "8 S at 3.30 Å [KS₈ cube]", "Ce": "8 S (2 at 2.80, 2 at 2.83 and 4 at 2.87 Å)", "S1": "4 Ce (2 at 2.80 and 2 at 2.83 Å)", "S2": "1 S at 2.08 Å, 2 Ce at 2.87 Å and 2 K at 3.30 Å"}, "lowest_mixture_of_other_formulas": [{"formula": "CeS2", "space_group": "P2_1/c", "share_of_atoms": 0.625, "formation_energy_eV_per_atom": -2.07, "structure_is_from": "the Materials Project"}, {"formula": "K2S5", "space_group": "P2_12_12_1", "share_of_atoms": 0.292, "formation_energy_eV_per_atom": -0.723, "structure_is_from": "the Materials Project"}, {"formula": "K2CeS3", "space_group": "C2/m", "share_of_atoms": 0.083, "formation_energy_eV_per_atom": -1.848, "structure_is_from": "Alexandria"}], "energy_above_that_mixture_meV_per_atom": -62}, "structure": {"cell": {"a": 4.067, "b": 5.429, "c": 20.411}, "sites": [["K", "2a", 0, 0, 0], ["Ce", "4j", 0.5, 0, 0.3169], ["S", "4i", 0, 0, 0.2225], ["S", "8l", 0, 0.1915, 0.4022]], "relaxed_in": "r²SCAN+rVV10", "before_relaxation": {"source": "a guess, made by putting other elements into another crystal's structure, and relaxing or resizing it with learned potentials", "space_group": "Immm", "cell": {"a": 4.118, "b": 5.47, "c": 20.981}, "sites": [["K", "2a", 0, 0, 0], ["Ce", "4j", 0.5, 0, 0.3149], ["S", "4i", 0, 0, 0.2245], ["S", "8l", 0, 0.1893, 0.3992]]}}, "notes_on_the_results": {"notes": ["Through its 8 S, Ce shares faces with 2 Ce, edges with 4 Ce, and corners with 2 Ce. That count leaves out K.", "The relaxed crystal is itself among the listed phases, one built by analogy with a form of KU₂Se₆.", "The magnetic order is undecided, since the lowest states are too close to rank with confidence."]}, "run_times": {"relaxation_and_ground_state": ["The learned potential PET-MAD, first guess at the structure, which DFT may not use (9 atoms): 12 s on 4 vCPUs (AMD EPYC).", "r²SCAN+rVV10 single point, 4 runs (9 atoms): from 6 s (160 k-points, light settings) to 18 s (160 k-points, spin-polarised, light settings) on 4 vCPUs (AMD EPYC), summing to 43 s.", "r²SCAN+rVV10 single point, 15 runs (spin-polarised): from 7 s (9 atoms, 196 k-points, light settings) to 33 s (18 atoms, 200 k-points) on 16 vCPUs (AMD EPYC), summing to 3.8 min.", "r²SCAN+rVV10 relaxation (9 atoms, 160 k-points, spin-polarised, 6 steps): 14 s on 16 vCPUs (AMD EPYC).", "r²SCAN+rVV10 single point with band energies, 3 runs (9 atoms, 400 k-points, spin-polarised): from 13 s (bands at 29 k-points) to 18 s (bands at 176 k-points) on 16 vCPUs (AMD EPYC), summing to 46 s.", "Together these used 80 vCPU-minutes."]}}